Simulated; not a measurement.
{"material": "amorphous SiO₂/largely crystalline HfO₂ with an oxide layer of 75% Y and 25% La", "family": "dipole layers between amorphous silica and largely crystalline hafnia", "design": {"dopant": "Y", "codopant": "La", "share": 25}, "added_cations_1e14_per_cm2": {"La": 1.81, "Y": 5.44}, "method": "Learned potentials made this structure. NEP89 quenched the two films, and PET-MAD relaxed them, and then, with every mass set to 25 u, melted the middle of the stack at 5000 K, held it at 3200 K for 4.5 ps, cooled it to 1400 K in 9 ps and then to 100 K, and relaxed it. r²SCAN at 500 eV (PAW, Γ point, dipole correction) then relaxed it for up to 12 steps, towards 0.12 eV/Å. Atoms tagged 0 stayed where the potentials put them, and those tagged 2 moved as one body. The undoped stacks' and crystalline oxides' values were calculated beforehand in the DFT code, with the same PAW files. A threshold shift is the vacuum step of a blank, which is the same stack with a layer of HfO₂, less this stack's.", "check_against_measurements": "This method missed its check: for six elements, differences between mean shifts were 0.32 V off, where 0.25 was allowed and predicting no change gives 0.44. That supports a large change's direction, and not its size. The other quantities are unchecked. Measured with Y alone, in other stacks: −0.14 V for 0.1 nm of its oxide, and −0.22 V for 0.7 nm (Zheng et al., IEEE Transactions on Electron Devices, 2022).", "limits": "There is no silicon channel, gate metal or fixed charge, and the layer was put at the interface by hand. The potentials have no explicit long-range electrostatics. PET-MAD's energies favour large dipoles more than r²SCAN's do, so it probably exaggerates differences between layers. The slab's free faces can set its gap. The melt's height is fixed by an assumed volume for each oxide, which the added thickness mostly repeats.", "note": "This is one small glass. Its step scatters from glass to glass by 0.6 to 1.2 V, depending on the layer, so only the mean of many is a prediction. A state's shares are as the DFT code divides it among the atoms, and another division would give other shares.", "zero_of_the_shifts": "The blank only adds HfO₂ to HfO₂, which should shift nothing, yet its vacuum step lies 0.26 ± 0.05 V from that of the stack with no layer, for an unknown cause. So the zero of these shifts is unsure by about that much, and those from the blank were mostly more negative than the measured ones.", "threshold_shift_of_all_cells_V": {"mean": -0.357, "standard_error": 0.072, "cells": 128, "mean_from_the_stack_with_no_layer": -0.092}, "r2SCAN": {"vacuum_step_hafnia_less_silica_eV": -1.589, "slab_gap_eV": 4.341, "highest_filled_state_shares": {"O": 0.94, "Si": 0.01, "Hf": 0.02, "La": 0.0, "Y": 0.04}, "lowest_empty_state_shares": {"O": 0.39, "Si": 0.0, "Hf": 0.61, "La": 0.0, "Y": 0.0}, "threshold_shift_V": 0.174, "largest_force_left_eV_per_angstrom": 0.396, "dopants": {"La": {"effective_coordination_number": 5.43, "oxygen_bond_angstrom": 2.435, "share_of_its_oxygens_on_Si": 0.4, "share_of_its_oxygens_on_Hf": 0.7}, "Y": {"effective_coordination_number": 5.1, "oxygen_bond_angstrom": 2.217, "share_of_its_oxygens_on_Si": 0.44, "share_of_its_oxygens_on_Hf": 0.68}}, "Si_O_Si_bridges": 40, "oxygens_on_one_Si": 16, "O_O_bonds": 0}, "structure_from_the_learned_potentials": {"cell_angstrom": [10.5, 10.5, 29.0], "elements": "O O O O O Si Si O Si Si Si O Si Si O O O Si O Si Si O O Si Si Si O O O O O Si O O O O O O O O Si O O O Si O O O O O O O O Si O O O Si Si O Si Si Si O Si O Si O O O O O Hf O O O Hf O Hf O O O O O O O Hf O O O Hf Hf O O O O Hf O O O O O O Hf Hf O Hf O Hf O O Hf O O Hf Hf O O Hf O Hf O Hf O Hf O Hf O O Hf O Hf O O Hf O O O O O O O Hf Hf O O O O O La O O La Y O Y Y O Y O O O Y Y", "tags": "10101100000011110010110100110001001100111010000101011100101101001011011021122222121211221221222121211111111222211122211221121112221212122121121111111111111111111111", "positions_angstrom": [[10.432, 7.866, 11.15], [6.463, 9.793, 5.163], [7.805, 6.103, 12.372], [7.145, 3.904, 5.544], [7.262, 3.612, 11.612], [9.412, 0.83, 8.954], [5.062, 9.721, 6.001], [4.737, 3.018, 6.087], [2.286, 0.317, 6.08], [1.471, 7.931, 7.349], [6.609, 5.971, 8.436], [3.157, 4.156, 7.817], [10.248, 5.391, 14.486], [0.1, 7.23, 16.945], [1.292, 8.221, 8.931], [4.824, 2.95, 11.057], [5.326, 6.929, 8.061], [5.747, 4.28, 6.278], [1.522, 4.088, 17.681], [3.699, 2.698, 7.276], [0.694, 8.95, 10.231], [2.46, 2.984, 9.978], [3.79, 0.089, 5.444], [6.139, 2.471, 11.878], [8.681, 3.822, 6.112], [6.807, 9.943, 8.43], [10.144, 10.154, 9.83], [6.468, 0.984, 11.311], [4.597, 8.189, 5.891], [6.177, 4.528, 7.829], [0.676, 4.201, 8.456], [3.867, 2.191, 9.989], [8.748, 3.639, 7.731], [8.982, 10.395, 5.224], [3.375, 8.81, 15.494], [6.809, 5.805, 10.013], [1.889, 9.407, 6.792], [8.011, 6.479, 7.715], [9.754, 2.246, 9.667], [7.788, 0.666, 8.912], [2.158, 4.344, 9.108], [4.516, 2.015, 8.495], [4.075, 7.714, 18.1], [9.978, 0.842, 7.44], [9.97, 1.032, 5.824], [5.452, 10.163, 7.54], [8.366, 7.775, 5.401], [8.71, 4.843, 14.591], [2.732, 6.909, 7.097], [2.519, 0.832, 13.031], [0.962, 0.732, 5.216], [10.082, 2.413, 15.635], [3.521, 0.706, 10.445], [3.043, 10.456, 11.792], [9.45, 2.54, 5.464], [2.49, 1.681, 6.954], [1.87, 9.474, 11.24], [7.912, 9.303, 5.742], [6.043, 9.907, 11.356], [6.274, 9.308, 9.85], [9.066, 6.73, 6.456], [7.775, 5.083, 11.107], [4.341, 6.862, 6.752], [4.889, 5.607, 5.847], [2.795, 4.239, 16.745], [9.337, 5.275, 5.774], [9.718, 3.75, 9.037], [6.98, 9.216, 12.459], [0.046, 7.358, 6.786], [2.227, 5.58, 10.088], [9.191, 4.752, 10.26], [7.828, 9.237, 7.376], [9.66, 9.274, 22.297], [1.455, 7.416, 17.805], [6.483, 5.07, 15.986], [0.273, 0.524, 22.018], [6.992, 7.524, 23.388], [5.84, 2.274, 23.827], [4.401, 2.272, 22.308], [3.032, 9.266, 23.77], [9.582, 9.203, 20.206], [0.588, 5.774, 23.833], [9.097, 3.604, 17.894], [5.841, 5.777, 23.827], [6.572, 9.483, 16.842], [7.094, 9.495, 19.726], [6.993, 4.025, 23.393], [3.031, 5.769, 23.781], [1.996, 9.742, 18.775], [0.274, 4.022, 22.021], [9.658, 2.274, 22.3], [2.71, 7.36, 19.603], [2.995, 0.522, 21.822], [5.521, 4.022, 22.012], [3.032, 2.264, 23.786], [1.583, 5.735, 19.922], [9.659, 5.774, 22.296], [4.256, 2.393, 20.157], [0.589, 2.271, 23.837], [5.892, 2.274, 13.475], [7.118, 1.856, 19.376], [0.179, 8.66, 16.039], [9.209, 0.298, 17.78], [5.507, 2.388, 18.411], [8.536, 9.347, 16.395], [6.618, 7.273, 18.767], [1.987, 9.399, 16.77], [5.522, 7.52, 22.002], [4.404, 5.77, 22.307], [2.998, 7.51, 21.822], [8.28, 2.278, 23.765], [8.359, 7.609, 19.668], [2.938, 3.194, 15.513], [3.957, 3.874, 17.915], [1.741, 7.519, 23.407], [1.739, 4.019, 23.413], [8.248, 4.024, 21.808], [4.083, 5.772, 19.98], [3.838, 6.976, 14.581], [8.248, 0.528, 21.808], [6.989, 0.525, 23.391], [9.008, 5.735, 20.097], [3.075, 0.601, 19.732], [8.28, 9.275, 23.758], [2.625, 4.082, 19.704], [6.451, 4.225, 18.886], [8.522, 0.428, 19.696], [2.996, 4.012, 21.829], [0.59, 9.272, 23.834], [4.405, 9.27, 22.299], [9.536, 2.225, 20.158], [1.741, 0.52, 23.409], [8.206, 7.7, 15.055], [0.276, 7.525, 22.013], [8.255, 3.852, 19.647], [5.841, 9.274, 23.821], [8.28, 5.778, 23.76], [4.565, 0.508, 18.29], [8.25, 7.522, 21.806], [4.144, 9.23, 20.222], [3.453, 5.622, 16.162], [5.519, 0.524, 22.006], [7.01, 6.212, 14.33], [5.508, 9.1, 18.577], [9.225, 7.574, 17.769], [2.7, 7.024, 13.085], [1.798, 2.162, 19.456], [8.229, 10.35, 14.77], [5.116, 5.451, 13.789], [9.122, 8.601, 13.043], [0.126, 5.914, 16.016], [10.302, 6.694, 13.535], [5.822, 10.072, 14.592], [5.326, 5.815, 17.907], [1.605, 0.764, 16.325], [1.334, 2.123, 14.466], [1.238, 6.115, 11.923], [4.544, 9.745, 12.125], [0.274, 2.088, 17.741], [5.66, 7.802, 14.533], [6.087, 2.345, 16.462], [0.798, 4.358, 13.778], [5.03, 3.634, 14.903], [8.158, 3.282, 16.033]]}, "structure_after_r2SCAN": {"cell_angstrom": [10.5, 10.5, 29.0], "elements": "O O O O O Si Si O Si Si Si O Si Si O O O Si O Si Si O O Si Si Si O O O O O Si O O O O O O O O Si O O O Si O O O O O O O O Si O O O Si Si O Si Si Si O Si O Si O O O O O Hf O O O Hf O Hf O O O O O O O Hf O O O Hf Hf O O O O Hf O O O O O O Hf Hf O Hf O Hf O O Hf O O Hf Hf O O Hf O Hf O Hf O Hf O Hf O O Hf O Hf O O Hf O O O O O O O Hf Hf O O O O O La O O La Y O Y Y O Y O O O Y Y", "tags": "10101100000011110010110100110001001100111010000101011100101101001011011021122222121211221221222121211111111222211122211221121112221212122121121111111111111111111111", "positions_angstrom": [[10.319, 7.85, 11.06], [6.463, 9.793, 5.163], [7.838, 5.741, 12.365], [7.145, 3.904, 5.544], [7.202, 3.393, 11.3], [9.408, 0.838, 8.943], [5.062, 9.721, 6.001], [4.737, 3.018, 6.087], [2.286, 0.317, 6.08], [1.471, 7.931, 7.349], [6.609, 5.971, 8.436], [3.157, 4.156, 7.817], [10.52, 4.712, 14.192], [0.452, 6.445, 16.746], [1.251, 8.166, 8.917], [4.725, 2.666, 11.153], [5.326, 6.929, 8.061], [5.747, 4.28, 6.278], [1.769, 3.291, 17.585], [3.699, 2.698, 7.276], [0.613, 8.916, 10.169], [2.438, 2.934, 9.95], [3.79, 0.089, 5.444], [6.174, 2.228, 11.741], [8.681, 3.822, 6.112], [6.807, 9.943, 8.43], [10.194, 10.192, 9.82], [6.394, 0.766, 11.088], [4.597, 8.189, 5.891], [6.177, 4.528, 7.829], [0.676, 4.201, 8.456], [3.79, 2.054, 9.973], [8.748, 3.639, 7.731], [8.982, 10.395, 5.224], [3.822, 8.234, 15.571], [6.801, 5.776, 10.018], [1.889, 9.407, 6.792], [8.011, 6.479, 7.715], [9.779, 2.232, 9.659], [7.789, 0.67, 8.903], [2.163, 4.301, 9.097], [4.516, 2.015, 8.495], [4.426, 6.819, 17.984], [9.978, 0.842, 7.44], [9.97, 1.032, 5.824], [5.452, 10.163, 7.54], [8.366, 7.775, 5.401], [8.96, 4.17, 14.382], [2.732, 6.909, 7.097], [2.655, 0.377, 12.935], [0.962, 0.732, 5.216], [10.227, 1.482, 15.546], [3.328, 0.545, 10.297], [3.109, 10.137, 11.613], [9.45, 2.54, 5.464], [2.49, 1.681, 6.954], [1.928, 9.07, 11.174], [7.912, 9.303, 5.742], [6.085, 9.685, 11.254], [6.406, 9.104, 9.762], [9.066, 6.73, 6.456], [7.75, 4.884, 10.993], [4.341, 6.862, 6.752], [4.889, 5.607, 5.847], [3.035, 3.452, 16.646], [9.337, 5.275, 5.774], [9.732, 3.723, 9.014], [6.982, 9.077, 12.422], [0.046, 7.358, 6.786], [2.348, 5.569, 10.014], [9.165, 4.699, 10.192], [7.828, 9.237, 7.376], [9.992, 8.358, 22.132], [1.806, 6.553, 17.612], [6.752, 4.264, 15.938], [0.605, -0.392, 21.853], [7.324, 6.608, 23.223], [6.172, 1.358, 23.662], [4.733, 1.356, 22.143], [3.364, 8.35, 23.605], [9.922, 8.294, 20.048], [0.92, 4.859, 23.668], [9.306, 2.795, 17.702], [6.173, 4.862, 23.662], [6.929, 8.725, 16.805], [7.426, 8.554, 19.636], [7.325, 3.109, 23.228], [3.363, 4.853, 23.616], [2.31, 8.769, 18.748], [0.606, 3.106, 21.856], [9.99, 1.358, 22.135], [3.009, 6.53, 19.436], [3.327, -0.393, 21.657], [5.853, 3.106, 21.846], [3.364, 1.349, 23.621], [1.909, 4.893, 19.79], [9.991, 4.858, 22.131], [4.593, 1.468, 19.995], [0.921, 1.356, 23.672], [6.224, 1.966, 13.325], [7.415, 0.892, 19.121], [0.523, 7.918, 15.919], [9.586, -0.583, 17.681], [5.788, 1.474, 18.228], [8.872, 8.54, 16.288], [6.981, 6.386, 18.563], [2.274, 8.686, 16.723], [5.854, 6.604, 21.837], [4.736, 4.854, 22.142], [3.33, 6.594, 21.657], [8.612, 1.362, 23.6], [8.71, 6.7, 19.495], [3.166, 2.423, 15.41], [4.222, 2.994, 17.767], [2.073, 6.604, 23.242], [2.071, 3.103, 23.248], [8.58, 3.108, 21.643], [4.399, 4.864, 19.852], [4.19, 6.374, 14.642], [8.58, -0.388, 21.643], [7.321, -0.391, 23.226], [9.316, 4.813, 19.929], [3.371, -0.264, 19.587], [8.612, 8.359, 23.593], [2.926, 3.23, 19.573], [6.696, 3.284, 18.799], [8.83, -0.491, 19.548], [3.328, 3.096, 21.664], [0.922, 8.356, 23.669], [4.737, 8.355, 22.134], [9.83, 1.334, 19.97], [2.073, -0.396, 23.244], [8.554, 6.892, 15.038], [0.608, 6.609, 21.848], [8.526, 2.949, 19.479], [6.173, 8.358, 23.656], [8.612, 4.862, 23.595], [4.824, -0.398, 18.106], [8.582, 6.606, 21.64], [4.493, 8.351, 20.075], [3.748, 4.824, 16.089], [5.851, -0.392, 21.841], [7.26, 5.49, 14.364], [5.846, 8.2, 18.47], [9.599, 6.735, 17.625], [3.078, 6.732, 13.19], [2.108, 1.291, 19.337], [8.452, 9.551, 14.696], [5.344, 4.854, 13.798], [8.931, 7.912, 12.92], [0.47, 5.221, 15.713], [10.592, 5.978, 13.164], [5.992, 9.507, 14.758], [5.612, 4.918, 17.863], [1.905, 0.036, 16.374], [1.483, 1.524, 14.357], [1.649, 6.523, 11.72], [4.562, 9.395, 11.802], [0.498, 1.295, 17.657], [6.026, 7.195, 14.491], [6.317, 1.462, 16.234], [0.99, 3.519, 13.736], [5.21, 2.99, 14.846], [8.408, 2.508, 15.791]]}, "run_times": ["melt and quench of 2 cells with the learned potential PET-MAD, 64 runs (164 atoms): 2,254 to 5,238 s each on 4 vCPUs (AMD EPYC, Intel Xeon).", "r²SCAN relaxation, 128 runs (164 atoms): 128 to 759 s each on 16 vCPUs (AMD EPYC, Intel Xeon).", "HSE06 single point, 4 runs (164 atoms): 476 to 512 s each on 16 vCPUs (AMD EPYC)."]}